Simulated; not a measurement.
{"formula": "CuH10C10P2O2I", "space_group": "C2", "property": "Raman spectrum", "method": {"name": "harmonic modes at Γ, from force constants by displacements in r²SCAN+rVV10, and Born charges and Raman tensors by perturbation theory in r²SCAN, with Placzek's formula for a powder's areas at 532 nm and 300 K, off resonance", "program": "The DFT code, with our own scripts for the modes, their symmetries and their areas", "known_error": "In our tests on 40 insulators, half of 110 measured Raman lines were met within 1.4%, and nine in ten within 7%; the line of largest area was the one that is measured strongest in 8 of 10 crystals (whose spectra we took from memory), and no efficiency was set against a measured one."}, "notes": ["Strongest means of largest area. Widths aren't calculated, and a narrow line may stand taller.", "Only a few kinds of bond are examined in naming a mode's motion, so it may also stretch others.", "Polar modes are given at their transverse frequencies, with only the Raman area that is scattered within about 15 cm⁻¹ of those. Their longitudinal and oblique waves scatter at other frequencies, and are left out of the lines, the total and the shares.", "Copper's filled 3d levels lie too high in r²SCAN, which often makes the gap far too narrow, so the electrons' response may be several times too large.", "Stability away from Γ wasn't calculated.", "The values leave out spin–orbit coupling.", "The remaining notes are on the crystal's structure and ground state.", "r²SCAN binds monovalent Cu in halides too weakly against divalent Cu and the metal, by 0.3 to 0.5 eV for each Cu atom in our tests against measurement. So it makes the real CuCl, CuBr and CuI unstable, and halides with less Cu too stable.", "r²SCAN+rVV10 puts Cu's and Ag's filled d levels too high, so such a compound's gap is typically 0.6 to 1.1 eV too narrow, and can close."], "caution": "Some of these results are doubtful; see the notes after them.", "structure": {"cell": {"a": 21.268, "b": 7.343, "c": 4.028, "beta": 91.37}, "sites": [["Cu", "2a", 0, 0.0002, 0], ["H", "4c", 0.0609, 0.4568, 0.1776], ["H", "4c", 0.12, 0.8647, 0.6324], ["H", "4c", 0.1587, 0.6186, 0.0729], ["H", "4c", 0.2458, 0.1655, 0.604], ["H", "4c", 0.2475, 0.4727, 0.809], ["C", "4c", 0.0986, 0.3865, 0.0533], ["C", "4c", 0.1538, 0.0985, 0.7557], ["C", "4c", 0.1542, 0.4774, 0.9945], ["C", "4c", 0.2045, 0.2165, 0.7267], ["C", "4c", 0.2049, 0.3948, 0.8417], ["P", "4c", 0.0849, 0.1631, 0.9502], ["O", "4c", 0.1604, 0.9279, 0.6308], ["I", "2b", 0, 0.7652, 0.5]], "relaxed_in": "r²SCAN+rVV10", "starting_structure": "a measured one from the Crystallography Open Database"}, "values": {"lines_allowed_by_symmetry": 75, "strongest_line_cm-1": 52, "strongest_line_percent_of_area": 11, "strongest_line_efficiency_1e-9_per_cm_per_sr": 270, "total_efficiency_1e-9_per_cm_per_sr": 2500, "lines": [{"frequency_cm-1": 44, "symmetry": "B", "area_percent_of_strongest": null, "kinetic_energy_and_motion": "C 49%, I 24%, Cu 17%"}, {"frequency_cm-1": 52, "symmetry": "A", "area_percent_of_strongest": 100, "kinetic_energy_and_motion": "C 62%"}, {"frequency_cm-1": 58, "symmetry": "B", "area_percent_of_strongest": 2, "kinetic_energy_and_motion": "I 47%, C 33%"}, {"frequency_cm-1": 67, "symmetry": "A", "area_percent_of_strongest": 7, "kinetic_energy_and_motion": "P 38%, C 29%, O 26%; shifts C₅H₅PO groups"}, {"frequency_cm-1": 79, "symmetry": "B", "area_percent_of_strongest": 56, "kinetic_energy_and_motion": "C 38%, I 19%, O 19%"}, {"frequency_cm-1": 83, "symmetry": "A", "area_percent_of_strongest": 98, "kinetic_energy_and_motion": "C 60%, O 28%; turns C₅H₅PO groups"}, {"frequency_cm-1": 97, "symmetry": "B", "area_percent_of_strongest": 33, "kinetic_energy_and_motion": "C 40%, O 37%; turns C₅H₅PO groups"}, {"frequency_cm-1": 105, "symmetry": "B", "area_percent_of_strongest": 6, "kinetic_energy_and_motion": "P 45%, C 30%; turns C₅H₅PO groups"}, {"frequency_cm-1": 122, "symmetry": "B", "area_percent_of_strongest": 12, "kinetic_energy_and_motion": "Cu 41%, I 36%"}, {"frequency_cm-1": 123, "symmetry": "A", "area_percent_of_strongest": 27, "kinetic_energy_and_motion": "I 54%, C 17%"}, {"frequency_cm-1": 126, "symmetry": "B", "area_percent_of_strongest": 8, "kinetic_energy_and_motion": "Cu 27%, C 23%, P 22%; turns C₅H₅PO groups"}, {"frequency_cm-1": 135, "symmetry": "A", "area_percent_of_strongest": 46, "kinetic_energy_and_motion": "C 48%, P 30%; turns C₅H₅PO groups"}, {"frequency_cm-1": 140, "symmetry": "A", "area_percent_of_strongest": 39, "kinetic_energy_and_motion": "O 31%, P 27%, C 27%; shifts C₅H₅PO groups"}, {"frequency_cm-1": 199, "symmetry": "A", "area_percent_of_strongest": 1, "kinetic_energy_and_motion": "Cu 59%, C 29%"}, {"frequency_cm-1": 204, "symmetry": "B", "area_percent_of_strongest": 2, "kinetic_energy_and_motion": "C 44%, O 21%, P 20%; bends C₅H₅PO groups"}, {"frequency_cm-1": 205, "symmetry": "A", "area_percent_of_strongest": 22, "kinetic_energy_and_motion": "C 50%, O 21%, H 15%; bends C₅H₅PO groups"}, {"frequency_cm-1": 216, "symmetry": "B", "area_percent_of_strongest": "<1", "kinetic_energy_and_motion": "Cu 61%, C 26%"}, {"frequency_cm-1": 324, "symmetry": "A", "area_percent_of_strongest": 2, "kinetic_energy_and_motion": "C 70%, H 20%; bends C₅H₅PO groups"}, {"frequency_cm-1": 338, "symmetry": "B", "area_percent_of_strongest": 1, "kinetic_energy_and_motion": "C 73%, H 19%; bends C₅H₅PO groups"}, {"frequency_cm-1": 392, "symmetry": "B", "area_percent_of_strongest": "<1", "kinetic_energy_and_motion": "O 40%, P 27%, C 18%; bends C₅H₅PO groups"}, {"frequency_cm-1": 399, "symmetry": "A", "area_percent_of_strongest": 4, "kinetic_energy_and_motion": "O 39%, P 27%, C 21%; bends C₅H₅PO groups"}, {"frequency_cm-1": 448, "symmetry": "B", "area_percent_of_strongest": 8, "kinetic_energy_and_motion": "C 43%, P 25%, O 24%; bends C₅H₅PO groups"}, {"frequency_cm-1": 455, "symmetry": "A", "area_percent_of_strongest": 9, "kinetic_energy_and_motion": "C 44%, P 25%, O 25%; bends C₅H₅PO groups"}, {"frequency_cm-1": 485, "symmetry": "A", "area_percent_of_strongest": 3, "kinetic_energy_and_motion": "C 69%, H 20%; bends C₅H₅PO groups"}, {"frequency_cm-1": 486, "symmetry": "B", "area_percent_of_strongest": 3, "kinetic_energy_and_motion": "C 67%, H 20%; bends C₅H₅PO groups"}, {"frequency_cm-1": 513, "symmetry": "B", "area_percent_of_strongest": 5, "kinetic_energy_and_motion": "H 88%; bends C₅H₅PO groups"}, {"frequency_cm-1": 520, "symmetry": "A", "area_percent_of_strongest": 8, "kinetic_energy_and_motion": "H 84%; bends C₅H₅PO groups"}, {"frequency_cm-1": 530, "symmetry": "A", "area_percent_of_strongest": 5, "kinetic_energy_and_motion": "C 72%; bends C₅H₅PO groups"}, {"frequency_cm-1": 531, "symmetry": "B", "area_percent_of_strongest": 7, "kinetic_energy_and_motion": "C 76%; bends C₅H₅PO groups"}, {"frequency_cm-1": 616, "symmetry": "B", "area_percent_of_strongest": "<1", "kinetic_energy_and_motion": "C 73%, H 25%; bends C₅H₅PO groups"}, {"frequency_cm-1": 619, "symmetry": "A", "area_percent_of_strongest": 2, "kinetic_energy_and_motion": "C 75%, H 23%; bends C₅H₅PO groups"}, {"frequency_cm-1": 690, "symmetry": "B", "area_percent_of_strongest": 6, "kinetic_energy_and_motion": "C 37%, P 31%, O 24%; stretches C–P"}, {"frequency_cm-1": 695, "symmetry": "A", "area_percent_of_strongest": 69, "kinetic_energy_and_motion": "C 35%, P 33%, O 24%; stretches C–P"}, {"frequency_cm-1": 747, "symmetry": "B", "area_percent_of_strongest": "<1", "kinetic_energy_and_motion": "H 75%, C 25%; bends C₅H₅PO groups"}, {"frequency_cm-1": 760, "symmetry": "A", "area_percent_of_strongest": 4, "kinetic_energy_and_motion": "H 80%, C 20%; bends C₅H₅PO groups"}, {"frequency_cm-1": 814, "symmetry": "B", "area_percent_of_strongest": 2, "kinetic_energy_and_motion": "C 57%, P 30%; stretches C–P"}, {"frequency_cm-1": 816, "symmetry": "A", "area_percent_of_strongest": 43, "kinetic_energy_and_motion": "C 57%, P 31%; stretches C–P"}, {"frequency_cm-1": 857, "symmetry": "B", "area_percent_of_strongest": "<1", "kinetic_energy_and_motion": "H 77%, C 23%; bends C₅H₅PO groups"}, {"frequency_cm-1": 868, "symmetry": "A", "area_percent_of_strongest": 4, "kinetic_energy_and_motion": "H 56%, C 40%; bends C₅H₅PO groups"}, {"frequency_cm-1": 874, "symmetry": "B", "area_percent_of_strongest": "<1", "kinetic_energy_and_motion": "C 77%; bends C₅H₅PO groups"}, {"frequency_cm-1": 879, "symmetry": "A", "area_percent_of_strongest": 9, "kinetic_energy_and_motion": "C 60%, H 33%; bends C₅H₅PO groups"}, {"frequency_cm-1": 950, "symmetry": "A", "area_percent_of_strongest": "<1", "kinetic_energy_and_motion": "H 73%, C 27%; bends C₅H₅PO groups"}, {"frequency_cm-1": 965, "symmetry": "B", "area_percent_of_strongest": "<1", "kinetic_energy_and_motion": "H 75%, C 25%; bends C₅H₅PO groups"}, {"frequency_cm-1": 1012, "symmetry": "A", "area_percent_of_strongest": "<1", "kinetic_energy_and_motion": "H 77%, C 23%; bends C₅H₅PO groups"}, {"frequency_cm-1": 1014, "symmetry": "B", "area_percent_of_strongest": "<1", "kinetic_energy_and_motion": "H 74%, C 26%; bends C₅H₅PO groups"}, {"frequency_cm-1": 1032, "symmetry": "B", "area_percent_of_strongest": "<1", "kinetic_energy_and_motion": "C 52%, H 47%"}, {"frequency_cm-1": 1035, "symmetry": "A", "area_percent_of_strongest": 15, "kinetic_energy_and_motion": "C 55%, H 44%; stretches C–C symmetrically"}, {"frequency_cm-1": 1141, "symmetry": "B", "area_percent_of_strongest": 4, "kinetic_energy_and_motion": "H 57%, C 41%; bends C₅H₅PO groups"}, {"frequency_cm-1": 1145, "symmetry": "A", "area_percent_of_strongest": "<1", "kinetic_energy_and_motion": "H 59%, C 39%; bends C₅H₅PO groups"}, {"frequency_cm-1": 1174, "symmetry": "B", "area_percent_of_strongest": 3, "kinetic_energy_and_motion": "H 83%; bends C₅H₅PO groups"}, {"frequency_cm-1": 1179, "symmetry": "A", "area_percent_of_strongest": 5, "kinetic_energy_and_motion": "H 90%; bends C₅H₅PO groups"}, {"frequency_cm-1": 1206, "symmetry": "B", "area_percent_of_strongest": "<1", "kinetic_energy_and_motion": "H 67%, C 25%; bends C₅H₅PO groups"}, {"frequency_cm-1": 1213, "symmetry": "A", "area_percent_of_strongest": "<1", "kinetic_energy_and_motion": "H 72%, C 21%; bends C₅H₅PO groups"}, {"frequency_cm-1": 1234, "symmetry": "A", "area_percent_of_strongest": 17, "kinetic_energy_and_motion": "C 64%, O 21%; stretches C–O"}, {"frequency_cm-1": 1250, "symmetry": "B", "area_percent_of_strongest": 4, "kinetic_energy_and_motion": "C 56%, H 27%, O 17%; stretches C–O"}, {"frequency_cm-1": 1344, "symmetry": "A", "area_percent_of_strongest": 3, "kinetic_energy_and_motion": "H 66%, C 32%; bends C₅H₅PO groups"}, {"frequency_cm-1": 1344, "symmetry": "B", "area_percent_of_strongest": 1, "kinetic_energy_and_motion": "H 64%, C 34%; bends C₅H₅PO groups"}, {"frequency_cm-1": 1418, "symmetry": "B", "area_percent_of_strongest": "<1", "kinetic_energy_and_motion": "H 50%, C 46%; bends C₅H₅PO groups"}, {"frequency_cm-1": 1418, "symmetry": "A", "area_percent_of_strongest": 3, "kinetic_energy_and_motion": "H 49%, C 48%"}, {"frequency_cm-1": 1446, "symmetry": "B", "area_percent_of_strongest": 1, "kinetic_energy_and_motion": "C 59%, H 40%"}, {"frequency_cm-1": 1446, "symmetry": "A", "area_percent_of_strongest": 4, "kinetic_energy_and_motion": "C 60%, H 39%"}, {"frequency_cm-1": 1554, "symmetry": "B", "area_percent_of_strongest": "<1", "kinetic_energy_and_motion": "C 80%, H 19%; stretches C–C"}, {"frequency_cm-1": 1556, "symmetry": "A", "area_percent_of_strongest": "<1", "kinetic_energy_and_motion": "C 80%, H 19%; stretches C–C"}, {"frequency_cm-1": 1589, "symmetry": "A", "area_percent_of_strongest": 17, "kinetic_energy_and_motion": "C 87%; stretches C–C"}, {"frequency_cm-1": 1592, "symmetry": "B", "area_percent_of_strongest": 25, "kinetic_energy_and_motion": "C 86%; stretches C–C"}, {"frequency_cm-1": 3130, "symmetry": "B", "area_percent_of_strongest": 3, "kinetic_energy_and_motion": "H 92%; stretches C–H"}, {"frequency_cm-1": 3130, "symmetry": "A", "area_percent_of_strongest": 6, "kinetic_energy_and_motion": "H 92%; stretches C–H"}, {"frequency_cm-1": 3146, "symmetry": "B", "area_percent_of_strongest": 24, "kinetic_energy_and_motion": "H 92%; stretches C–H"}, {"frequency_cm-1": 3146, "symmetry": "A", "area_percent_of_strongest": 32, "kinetic_energy_and_motion": "H 92%; stretches C–H"}, {"frequency_cm-1": 3154, "symmetry": "A", "area_percent_of_strongest": 28, "kinetic_energy_and_motion": "H 92%; stretches C–H"}, {"frequency_cm-1": 3155, "symmetry": "B", "area_percent_of_strongest": 9, "kinetic_energy_and_motion": "H 92%; stretches C–H"}, {"frequency_cm-1": 3189, "symmetry": "B", "area_percent_of_strongest": 9, "kinetic_energy_and_motion": "H 92%; stretches C–H"}, {"frequency_cm-1": 3190, "symmetry": "A", "area_percent_of_strongest": 37, "kinetic_energy_and_motion": "H 92%; stretches C–H"}, {"frequency_cm-1": 3537, "symmetry": "B", "area_percent_of_strongest": 3, "kinetic_energy_and_motion": "H 94%; stretches O–H"}, {"frequency_cm-1": 3552, "symmetry": "A", "area_percent_of_strongest": 8, "kinetic_energy_and_motion": "H 94%; stretches O–H"}], "optical_modes_by_where_symmetry_allows_them": {"Raman and infrared": "37A + 38B"}, "mean_electronic_permittivity": 3.52}, "ground_state": {"method": "r²SCAN+rVV10", "program": "dft", "energy_above_hull_meV_per_atom": 258, "magnetic_order": "none"}, "notes_on_the_results": {"notes": ["Its lines under 50 cm⁻¹ aren't counted among the strongest, in the shares or in the efficiencies. They lie close to the laser's own line, and their areas go nearly as the inverse square of an unsure frequency. As calculated, and in percent of the strongest line above 50 cm⁻¹, the area is 51 at 44 cm⁻¹.", "The line at 83 cm⁻¹ is 98% as strong as the strongest, so a small error could make them change places.", "For the three strongest lines above 50 cm⁻¹, the sites with at least 15% of the kinetic energy are: C5 (19%) and C3 (17%) in the A line at 52 cm⁻¹; C3 (28%), O (28%) and C1 (21%) in the A line at 83 cm⁻¹; P (33%), O (24%) and C4 (16%) in the A line at 695 cm⁻¹. An element's sites are numbered in the structure's order.", "With a least direct gap of only 2.69 eV in r²SCAN+rVV10, the Raman strengths are rough, and in our test a gap of 1.2 eV gave ZnO the wrong strongest line. They grow fast as a gap narrows, so any error in the gap shows in them, and a laser of 2.33 eV that is near the real gap, or above it, gives other strengths, by resonance."]}, "run_times": {"this_property": ["r²SCAN+rVV10 finite-difference Γ-point phonons with their ground state (26 atoms, 48 k-points): 6.0 min on 16 vCPUs (AMD EPYC).", "r²SCAN DFPT permittivity and Born charges with their ground state (26 atoms, 48 k-points, further k-points of its own for the field's response): 47 s on 16 vCPUs (AMD EPYC).", "r²SCAN DFPT Raman tensors and χ⁽²⁾ with their ground state (26 atoms, 54 k-points, 396-point k-mesh for the density and further k-points of its own for the field's response): 3.6 min on 16 vCPUs (AMD EPYC).", "Together these used 2.8 vCPU-hours."]}}